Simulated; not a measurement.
{"formula": "FeRh5", "space_group": "Cmmm", "property": "electric field gradients and quadrupole couplings", "method": {"name": "r²SCAN", "program": "dft", "known_error": "In our tests on 74 crystals, none a known magnet or with a U, 83 quadrupole couplings lay typically 10% from the measured ones, but small ones can be far off, and in four salts with nearly degenerate d orbitals Fe's Mössbauer splittings were mostly 1.6 to 3 times too large."}, "notes": ["The gradients are for atoms at rest. Vzz is the tensor's principal value of largest size. A site's number counts its element's sites in the structure's order.", "The gradients are those of the magnetic state, whose order, uneven filling of the orbitals or slight distortion can give a site a gradient or an asymmetry that the structure's symmetry forbids. Where it makes a site's atoms differ, the largest is given.", "The remaining notes are on the crystal's structure and ground state.", "r²SCAN puts the magnetic metals Cr, Fe and Co too low in energy beside many of their compounds, so one that has been made can seem unstable, most of all where that element is among its competing phases.", "r²SCAN can give a metal moments that are too large, or that the real one lacks, and can choose the wrong order."], "caution": "Some of these results are doubtful; see the notes after them.", "structure": {"cell": {"a": 3.778, "b": 11.361, "c": 3.784}, "sites": [["Fe", "2a", 0, 0, 0], ["Rh", "2c", 0.5, 0, 0.5], ["Rh", "4i", 0, 0.335, 0], ["Rh", "4j", 0, 0.1652, 0.5]], "relaxed_in": "r²SCAN", "starting_structure": "a calculated one from the Open Quantum Materials Database"}, "values": {"sites": {"Fe": {"Vzz_1e21_V_per_m2": -0.11, "asymmetry": 0.74, "Vzz_axis": "along b"}, "Rh1": {"Vzz_1e21_V_per_m2": -0.77, "asymmetry": 0.62}, "Rh2": {"Vzz_1e21_V_per_m2": 0.11, "asymmetry": 0.87}, "Rh3": {"Vzz_1e21_V_per_m2": -0.36, "asymmetry": 0.56}}}, "ground_state": {"method": "r²SCAN", "program": "dft", "energy_above_hull_meV_per_atom": 24, "magnetic_order": "antiferromagnetic"}, "notes_on_the_results": {"notes": ["At Fe, a coarser mesh of k-points changes the gradient by 24%.", "By Löwdin's projections, Fe's d orbitals hold 6.42 electrons, and dxy + dx²−y² − (dxz + dyz)/2 − dz² is 0.00, with z along the axis of Vzz. These counts move charge from anions to cations, so they compare only between sites with like neighbours, and to about 0.03 electron. A positive imbalance makes Vzz more positive, but uneven p orbitals, which aren't counted, often outweigh it.", "At Rh1, Rh2 and Rh3, a coarser mesh of k-points may change the gradient by up to a quarter, or by 0.04 × 10²¹ V/m² where it is small.", "Where the asymmetry is near 1, Vzz's sign and axis say little."]}, "run_times": {"this_property": ["r²SCAN single point with electric field gradients, 2 runs (12 atoms, spin-polarised): 20 s (540 k-points) and 42 s (1,152 k-points) on 16 vCPUs (AMD EPYC).", "r²SCAN single point (12 atoms, 540 k-points, spin-polarised): 33 s on 16 vCPUs (AMD EPYC).", "Together these used 25 vCPU-minutes."]}}